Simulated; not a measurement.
{"formula": "RhPd2Pt9", "space_group": "P4/mmm", "property": "electric field gradients and quadrupole couplings", "method": {"name": "r²SCAN", "program": "our DFT code", "known_error": "These runs use our DFT code's usual PAW data, as the ground state did."}, "notes": ["The gradients are for atoms at rest. Vzz is the tensor's principal value of largest size. A coupling is the size of eQVzz/h, for the isotope's tabulated quadrupole moment Q (Stone, IAEA, INDC(NDS)-0833, 2021). A site's number counts its element's sites in the structure's order.", "Spin–orbit coupling is left out, which can move the gradients at and beside Pt. In our tests it moved some heavy elements' by next to nothing, and Bi's in Bi₂Se₃ by over half.", "The gradients are those of the magnetic state, whose order, uneven filling of the orbitals or slight distortion can give a site a gradient or an asymmetry that the structure's symmetry forbids. Where it makes a site's atoms differ, the largest is given. An NQR line leaves out the hyperfine field of that order, which would split it.", "The remaining notes are on the crystal's structure and ground state.", "The magnetic orders were compared without spin–orbit coupling, which is strong on Rh, and can change which is lowest.", "r²SCAN can give a metal moments that are too large, or that the real one lacks, and can choose the wrong order."], "caution": "Some of these results are doubtful; see the notes after them.", "structure": {"cell": {"a": 3.922, "c": 11.808}, "sites": [["Rh", "1a", 0, 0, 0], ["Pd", "2g", 0, 0, 0.3323], ["Pt", "1c", 0.5, 0.5, 0], ["Pt", "2e", 0, 0.5, 0.5], ["Pt", "2h", 0.5, 0.5, 0.3326], ["Pt", "4i", 0, 0.5, 0.1646]], "relaxed_in": "r²SCAN", "starting_structure": "a calculated one from the Alexandria database"}, "values": {"sites": {"Rh": {"Vzz_1e21_V_per_m2": -0.73, "asymmetry": 0.0}, "Pd": {"Vzz_1e21_V_per_m2": -0.53, "asymmetry": 0.0, "isotope": "105Pd", "quadrupole_coupling_size_MHz": 8.5, "highest_NQR_line_MHz": 2.55}, "Pt1": {"Vzz_1e21_V_per_m2": -1.19, "asymmetry": 0.0, "Vzz_axis": "along c"}, "Pt2": {"Vzz_1e21_V_per_m2": 2.56, "asymmetry": 0.11, "Vzz_axis": "at right angles to c"}, "Pt3": {"Vzz_1e21_V_per_m2": 2.01, "asymmetry": 0.0, "Vzz_axis": "along c"}, "Pt4": {"Vzz_1e21_V_per_m2": 0.48, "asymmetry": 0.92, "Vzz_axis": "at right angles to c"}}}, "ground_state": {"method": "r²SCAN", "program": "our DFT code", "energy_above_hull_meV_per_atom": 4, "magnetic_order": "antiferromagnetic", "kind_of_order_is_decided_in_this_method": false}, "notes_on_the_results": {"notes": ["At Pt1, a coarser mesh of k-points changes the gradient by 13%.", "At Pt2, a coarser mesh of k-points changes the gradient by 9%.", "At Pt3, a coarser mesh of k-points changes the gradient by 9%.", "At Pt4, a coarser mesh of k-points changes the gradient by 11%.", "By Löwdin's projections in our DFT code, Pt1's d orbitals hold 8.90 electrons, and dxy + dx²−y² − (dxz + dyz)/2 − dz² is +0.01, with z along the axis of Vzz; Pt2's d orbitals hold 8.95 electrons, and dxy + dx²−y² − (dxz + dyz)/2 − dz² is +0.08, with z along the axis of Vzz; Pt3's d orbitals hold 8.94 electrons, and dxy + dx²−y² − (dxz + dyz)/2 − dz² is +0.06, with z along the axis of Vzz. These counts move charge from anions to cations, so they compare only between sites with like neighbours, and to about 0.03 electron. A positive imbalance makes Vzz more positive, but uneven p orbitals, which aren't counted, often outweigh it.", "The gradient at Pd, Pt1, Pt2, Pt3 and Pt4 is what is left of large parts that cancel. In our repeats of gradients over 0.3 × 10²¹ V/m² that passed our other checks, our DFT code's and VASP's sizes differed by over a quarter at 3 of 36 sites of Pd.", "At Rh and Pd, a coarser mesh of k-points may change the gradient by up to a quarter, or by 0.04 × 10²¹ V/m² where it is small.", "We haven't compared a gradient at Pt1, Pt2, Pt3 and Pt4 with measurement, so the known error doesn't cover it.", "Where the asymmetry is near 1, Vzz's sign and axis say little.", "The remaining notes are on the crystal's structure and ground state.", "The magnetic order is undecided, since the lowest states are too close to rank with confidence.", "Spin–orbit coupling takes the ground state's largest spin moment from 1.15 to 0.76 μB."]}, "run_times": {"this_property": ["Our DFT code, r²SCAN single point with electric field gradients (24 atoms, 512 k-points, spin-polarised): 2.3 min on 16 vCPUs (Intel Xeon).", "Our DFT code, r²SCAN single point with electric field gradients on a coarser k-mesh as a check (24 atoms, 324 k-points, spin-polarised): 95 s on 16 vCPUs (Intel Xeon).", "Our DFT code, r²SCAN single point (24 atoms, 324 k-points, spin-polarised): 82 s on 16 vCPUs (AMD EPYC).", "Together these used 85 vCPU-minutes."]}}